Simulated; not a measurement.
{"material": "amorphous SiO₂/largely crystalline HfO₂ with an oxide layer of 75% Sn and 25% Ti", "family": "dipole layers between amorphous silica and largely crystalline hafnia", "design": {"dopant": "Ti", "codopant": "Sn", "share": 75}, "added_cations_1e14_per_cm2": {"Sn": 5.44, "Ti": 1.81}, "method": "Learned potentials made this structure. NEP89 quenched the two films, and PET-MAD relaxed them, and then, with every mass set to 25 u, melted the middle of the stack at 5000 K, held it at 3200 K for 4.5 ps, cooled it to 1400 K in 9 ps and then to 100 K, and relaxed it. r²SCAN at 500 eV (PAW, Γ point, dipole correction) then relaxed it for up to 12 steps, towards 0.12 eV/Å. Atoms tagged 0 stayed where the potentials put them, and those tagged 2 moved as one body. The undoped stacks' and crystalline oxides' values were calculated beforehand in the DFT code, with the same PAW files. A threshold shift is the vacuum step of a blank, which is the same stack with a layer of HfO₂, less this stack's.", "check_against_measurements": "This method missed its check: for six elements, differences between mean shifts were 0.32 V off, where 0.25 was allowed and predicting no change gives 0.44. That supports a large change's direction, and not its size. The other quantities are unchecked. No measured shift was compared for Sn. Measured with Ti alone, in other stacks: about +0.25 V for 1 nm of its oxide (Maeng et al., Applied Physics Letters 96, 082905, 2010).", "limits": "There is no silicon channel, gate metal or fixed charge, and the layer was put at the interface by hand. The potentials have no explicit long-range electrostatics. PET-MAD's energies favour large dipoles more than r²SCAN's do, so it probably exaggerates differences between layers. The slab's free faces can set its gap. The melt's height is fixed by an assumed volume for each oxide, which the added thickness mostly repeats.", "note": "This is one small glass. Its step scatters from glass to glass by 0.6 to 1.2 V, depending on the layer, so only the mean of many is a prediction. A state's shares are as the DFT code divides it among the atoms, and another division would give other shares.", "zero_of_the_shifts": "The blank only adds HfO₂ to HfO₂, which should shift nothing, yet its vacuum step lies 0.26 ± 0.05 V from that of the stack with no layer, for an unknown cause. So the zero of these shifts is unsure by about that much, and those from the blank were mostly more negative than the measured ones. This layer's mean shift is negative from the blank and positive from the stack with no layer, so the calculation doesn't show which way it moves a threshold.", "threshold_shift_of_all_cells_V": {"mean": -0.177, "standard_error": 0.064, "cells": 120, "mean_from_the_stack_with_no_layer": 0.059}, "r2SCAN": {"vacuum_step_hafnia_less_silica_eV": -1.709, "slab_gap_eV": 2.848, "highest_filled_state_shares": {"O": 0.96, "Si": 0.0, "Hf": 0.03, "Ti": 0.0, "Sn": 0.01}, "lowest_empty_state_shares": {"O": 0.35, "Si": 0.01, "Hf": 0.01, "Ti": 0.44, "Sn": 0.19}, "threshold_shift_V": -0.146, "largest_force_left_eV_per_angstrom": 0.111, "dopants": {"Sn": {"effective_coordination_number": 4.76, "oxygen_bond_angstrom": 2.001, "share_of_its_oxygens_on_Si": 0.25, "share_of_its_oxygens_on_Hf": 0.42}, "Ti": {"effective_coordination_number": 4.42, "oxygen_bond_angstrom": 1.884, "share_of_its_oxygens_on_Si": 0.12, "share_of_its_oxygens_on_Hf": 0.38}}, "Si_O_Si_bridges": 44, "oxygens_on_one_Si": 8, "O_O_bonds": 0}, "structure_from_the_learned_potentials": {"cell_angstrom": [10.5, 10.5, 29.0], "elements": "O O O O O O O O O O Si O O Si O Si O Si Si Si O O Si O Si Si O O O O O O O O O Si Si Si Si O O O O Si Si Si Si O O O O O O Si O Si Si Si O Si Si O O O Si O O O O O O O Hf O O Hf O O O Hf Hf O Hf O Hf Hf Hf Hf O Hf O O Hf O O O Hf Hf Hf O O O O O O O O O O O O Hf Hf O Hf Hf O O O Hf O O Hf O O O O O Hf O O O O O O Hf O O Hf O O O O Hf Ti O O O Sn O O O Sn Sn O O O Sn O O O O O O O Sn Ti Sn", "tags": "000000101001100110010111001110000001011111110011010100101011101010111111111211222211112211212122112222211112221211221211111121212122122122112222111111111111111111111111", "positions_angstrom": [[5.554, 1.892, 6.152], [6.562, 4.452, 5.644], [10.26, 9.547, 7.59], [0.335, 1.472, 8.708], [4.855, 10.169, 7.517], [3.696, 0.195, 5.176], [9.726, 4.626, 11.503], [0.95, 10.071, 5.263], [1.772, 7.858, 15.133], [6.982, 8.707, 7.618], [5.445, 3.518, 6.446], [3.786, 7.519, 13.503], [2.176, 0.713, 11.65], [2.313, 3.588, 6.08], [0.058, 5.784, 7.855], [3.43, 7.408, 9.534], [1.662, 5.404, 12.215], [0.138, 5.9, 6.241], [1.889, 1.726, 8.312], [4.724, 6.185, 13.826], [4.656, 7.613, 8.422], [2.111, 7.102, 8.641], [2.57, 8.595, 13.947], [8.12, 3.821, 9.479], [2.177, 0.62, 5.636], [10.296, 10.442, 8.918], [7.464, 6.514, 12.094], [1.707, 8.908, 12.608], [9.209, 2.124, 11.224], [8.821, 9.131, 5.559], [3.919, 3.954, 5.989], [5.776, 3.847, 8.036], [0.394, 7.495, 5.891], [2.238, 0.575, 7.245], [6.264, 9.827, 5.376], [5.733, 10.324, 11.368], [7.304, 8.705, 6.004], [3.276, 1.754, 11.01], [0.945, 6.085, 9.144], [10.054, 6.784, 13.096], [8.841, 0.049, 9.591], [6.202, 5.491, 10.066], [3.131, 8.769, 10.432], [2.602, 4.847, 10.997], [7.601, 5.665, 6.086], [6.919, 4.729, 8.84], [8.636, 0.617, 11.098], [5.126, 5.295, 12.546], [7.612, 5.646, 7.709], [3.589, 6.094, 10.521], [9.173, 5.46, 5.64], [7.089, 0.687, 11.416], [2.057, 3.175, 7.628], [10.387, 9.056, 6.047], [0.767, 9.724, 10.035], [5.102, 0.3, 6.032], [6.492, 5.312, 11.658], [5.566, 8.991, 8.382], [1.607, 4.699, 9.713], [1.925, 9.641, 11.159], [8.601, 3.597, 11.027], [7.103, 7.134, 5.55], [5.592, 0.132, 15.712], [1.957, 2.213, 5.214], [0.12, 5.918, 11.872], [1.336, 4.87, 5.73], [5.747, 9.496, 9.937], [2.99, 9.236, 18.192], [3.175, 3.352, 11.39], [0.205, 6.744, 10.44], [3.016, 1.637, 9.432], [4.666, 1.058, 11.373], [4.917, 8.172, 18.288], [9.975, 4.215, 18.024], [7.056, 1.305, 17.941], [1.31, 7.247, 22.292], [6.091, 6.953, 14.346], [2.978, 1.887, 14.734], [8.309, 5.881, 23.767], [10.06, 4.582, 23.396], [4.812, 1.998, 22.294], [4.812, 5.878, 23.764], [1.224, 2.95, 18.373], [6.646, 6.808, 18.232], [8.318, 8.143, 18.562], [8.34, 2.95, 18.544], [6.558, 9.83, 23.394], [6.562, 4.585, 23.394], [3.021, 4.042, 18.066], [6.597, 0.231, 19.66], [6.558, 8.358, 22.002], [3.18, 1.352, 17.76], [1.309, 1.996, 22.296], [1.239, 4.44, 19.847], [1.308, 8.687, 23.817], [8.308, 0.629, 23.771], [6.494, 5.482, 19.712], [10.033, 0.261, 19.727], [10.058, 9.832, 23.394], [3.061, 3.107, 22.01], [10.06, 3.108, 22.008], [8.307, 8.687, 23.814], [4.813, 3.438, 23.821], [4.702, 6.946, 20.021], [1.306, 6.982, 20.173], [10.037, 6.932, 18.208], [3.943, 5.328, 14.923], [4.806, 0.628, 23.766], [10.06, 8.358, 22.004], [3.06, 8.359, 22.004], [4.844, 9.669, 19.847], [8.309, 7.246, 22.289], [3.093, 0.231, 19.617], [4.608, 7.942, 16.311], [4.809, 7.246, 22.29], [3.061, 4.582, 23.396], [1.526, 1.719, 20.023], [1.31, 5.877, 23.765], [6.496, 3.908, 18.336], [3.009, 5.521, 19.694], [8.337, 6.971, 20.192], [2.758, 6.721, 18.023], [10.028, 5.575, 19.684], [0.818, 2.699, 16.413], [8.31, 3.439, 23.821], [8.211, 1.682, 20.201], [10.057, 5.829, 21.809], [7.847, 1.002, 14.733], [8.31, 1.995, 22.296], [8.307, 9.622, 19.995], [1.309, 3.436, 23.824], [3.052, 0.58, 21.81], [10.022, 1.701, 18.407], [3.06, 5.831, 21.81], [10.055, 0.58, 21.811], [1.224, 8.244, 18.589], [4.809, 8.686, 23.818], [6.557, 0.58, 21.81], [2.611, 6.301, 16.027], [4.698, 4.436, 19.953], [1.307, 0.627, 23.768], [6.561, 5.83, 21.807], [6.562, 3.109, 22.007], [3.058, 9.833, 23.395], [6.931, 1.679, 16.121], [4.851, 1.679, 19.917], [8.023, 8.624, 14.654], [1.02, 5.319, 15.969], [9.097, 10.163, 14.086], [8.325, 4.459, 19.952], [7.247, 3.884, 11.902], [8.5, 5.585, 15.41], [5.424, 8.907, 14.652], [4.708, 3.011, 18.373], [10.039, 9.383, 18.16], [5.678, 9.422, 12.707], [0.39, 0.093, 14.724], [8.214, 6.759, 13.897], [5.133, 2.433, 16.378], [9.391, 10.17, 12.17], [8.233, 2.988, 16.416], [1.296, 9.685, 20.012], [3.47, 9.808, 14.601], [10.227, 3.265, 14.034], [6.63, 9.283, 18.122], [9.87, 4.227, 15.812], [3.892, 0.982, 15.957], [1.021, 1.942, 14.614]]}, "structure_after_r2SCAN": {"cell_angstrom": [10.5, 10.5, 29.0], "elements": "O O O O O O O O O O Si O O Si O Si O Si Si Si O O Si O Si Si O O O O O O O O O Si Si Si Si O O O O Si Si Si Si O O O O O O Si O Si Si Si O Si Si O O O Si O O O O O O O Hf O O Hf O O O Hf Hf O Hf O Hf Hf Hf Hf O Hf O O Hf O O O Hf Hf Hf O O O O O O O O O O O O Hf Hf O Hf Hf O O O Hf O O Hf O O O O O Hf O O O O O O Hf O O Hf O O O O Hf Ti O O O Sn O O O Sn Sn O O O Sn O O O O O O O Sn Ti Sn", "tags": "000000101001100110010111001110000001011111110011010100101011101010111111111211222211112211212122112222211112221211221211111121212122122122112222111111111111111111111111", "positions_angstrom": [[5.554, 1.892, 6.152], [6.562, 4.452, 5.644], [10.26, 9.547, 7.59], [0.335, 1.472, 8.708], [4.855, 10.169, 7.517], [3.696, 0.195, 5.176], [9.738, 4.653, 11.377], [0.95, 10.071, 5.263], [1.616, 8.099, 15.254], [6.982, 8.707, 7.618], [5.445, 3.518, 6.446], [3.525, 7.384, 13.715], [2.239, 0.702, 11.665], [2.313, 3.588, 6.08], [0.058, 5.784, 7.855], [3.432, 7.412, 9.517], [1.667, 5.362, 12.178], [0.138, 5.9, 6.241], [1.889, 1.726, 8.312], [4.78, 6.229, 13.839], [4.656, 7.613, 8.422], [2.13, 7.114, 8.603], [2.41, 8.694, 13.985], [8.071, 3.773, 9.483], [2.177, 0.62, 5.636], [10.296, 10.442, 8.918], [7.492, 6.622, 12.003], [1.653, 8.892, 12.571], [9.163, 2.124, 11.248], [8.821, 9.131, 5.559], [3.919, 3.954, 5.989], [5.776, 3.847, 8.036], [0.394, 7.495, 5.891], [2.238, 0.575, 7.245], [6.264, 9.827, 5.376], [5.723, 10.329, 11.318], [7.304, 8.705, 6.004], [3.31, 1.763, 10.991], [0.972, 6.098, 9.113], [10.096, 6.77, 13.038], [8.847, 0.049, 9.608], [6.211, 5.521, 10.047], [3.144, 8.767, 10.429], [2.62, 4.844, 10.955], [7.601, 5.665, 6.086], [6.919, 4.729, 8.84], [8.658, 0.595, 11.122], [5.155, 5.408, 12.513], [7.612, 5.646, 7.709], [3.594, 6.101, 10.502], [9.173, 5.46, 5.64], [7.127, 0.571, 11.527], [2.057, 3.175, 7.628], [10.387, 9.056, 6.047], [0.796, 9.741, 10.014], [5.102, 0.3, 6.032], [6.523, 5.398, 11.63], [5.566, 8.991, 8.382], [1.632, 4.708, 9.671], [1.937, 9.64, 11.141], [8.591, 3.606, 11.022], [7.103, 7.134, 5.55], [5.551, 0.275, 15.447], [1.957, 2.213, 5.214], [0.147, 5.912, 11.81], [1.336, 4.87, 5.73], [5.771, 9.515, 9.908], [3.002, 9.31, 17.884], [3.199, 3.358, 11.359], [0.263, 6.776, 10.412], [3.011, 1.619, 9.43], [4.736, 1.124, 11.301], [4.897, 8.275, 18.046], [10.0, 4.301, 17.661], [7.08, 1.39, 17.596], [1.29, 7.322, 21.918], [6.1, 7.145, 14.204], [3.049, 2.045, 14.341], [8.289, 5.957, 23.394], [10.04, 4.657, 23.023], [4.792, 2.073, 21.921], [4.792, 5.954, 23.39], [1.238, 3.011, 18.036], [6.617, 6.902, 17.887], [8.291, 8.233, 18.162], [8.356, 3.041, 18.196], [6.538, 9.906, 23.02], [6.542, 4.661, 23.021], [3.015, 4.125, 17.736], [6.586, 0.316, 19.307], [6.538, 8.434, 21.628], [3.085, 1.444, 17.404], [1.289, 2.072, 21.922], [1.225, 4.513, 19.5], [1.288, 8.762, 23.443], [8.288, 0.704, 23.398], [6.516, 5.571, 19.352], [9.998, 0.322, 19.351], [10.038, 9.908, 23.021], [3.04, 3.183, 21.637], [10.04, 3.184, 21.635], [8.286, 8.763, 23.44], [4.793, 3.514, 23.448], [4.676, 7.024, 19.695], [1.272, 7.084, 19.774], [10.008, 7.016, 17.81], [4.18, 5.297, 14.982], [4.786, 0.704, 23.393], [10.04, 8.433, 21.631], [3.04, 8.435, 21.631], [4.83, 9.771, 19.554], [8.289, 7.322, 21.916], [3.056, 0.307, 19.27], [4.557, 8.025, 16.097], [4.789, 7.322, 21.916], [3.041, 4.657, 23.023], [1.521, 1.795, 19.686], [1.29, 5.953, 23.391], [6.514, 4.002, 17.991], [2.974, 5.6, 19.346], [8.323, 7.054, 19.803], [2.705, 6.774, 17.68], [10.032, 5.683, 19.305], [0.856, 2.78, 16.065], [8.29, 3.514, 23.448], [8.192, 1.758, 19.834], [10.037, 5.905, 21.436], [7.911, 0.93, 14.547], [8.29, 2.071, 21.923], [8.284, 9.689, 19.621], [1.289, 3.511, 23.451], [3.032, 0.656, 21.436], [10.027, 1.789, 18.063], [3.04, 5.906, 21.437], [10.035, 0.655, 21.438], [1.193, 8.342, 18.131], [4.789, 8.762, 23.444], [6.537, 0.656, 21.437], [2.645, 6.376, 15.709], [4.701, 4.534, 19.595], [1.286, 0.703, 23.395], [6.541, 5.906, 21.433], [6.542, 3.184, 21.634], [3.038, 9.909, 23.021], [6.955, 1.777, 15.804], [4.836, 1.771, 19.524], [8.29, 8.608, 14.727], [1.075, 5.369, 15.525], [9.283, 10.144, 14.072], [8.34, 4.545, 19.595], [7.277, 3.977, 11.933], [8.444, 5.558, 15.207], [5.317, 9.028, 14.531], [4.719, 3.142, 18.033], [9.988, 9.488, 17.748], [5.472, 9.354, 12.582], [0.579, 0.194, 14.577], [8.252, 6.85, 13.797], [5.124, 2.54, 16.097], [9.493, 10.159, 12.145], [8.259, 3.052, 16.075], [1.248, 9.76, 19.591], [3.392, 9.907, 14.464], [10.223, 3.308, 13.717], [6.589, 9.385, 17.776], [9.912, 4.285, 15.497], [3.859, 1.157, 15.656], [1.096, 2.065, 14.25]]}, "run_times": ["melt and quench of 2 cells with the learned potential PET-MAD, 64 runs (168 atoms): 2,033 to 5,583 s each on 4 vCPUs (AMD EPYC, Intel Xeon).", "r²SCAN relaxation, 127 runs (168 atoms): 109 to 1,089 s each on 16 vCPUs (AMD EPYC, Intel Xeon).", "HSE06 single point, 3 runs (168 atoms): 490 to 1,494 s each on 16 vCPUs (AMD EPYC, Intel Xeon)."]}